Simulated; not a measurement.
{"material": "Fm-3m Ir₂P(100) on Fm-3m TaC(100)", "family": "joints between two conductors", "design": {"substrate": "TaC", "film": "Ir2P", "fit": 1}, "method": "One abrupt interface between two stoichiometric slabs in vacuum, at 0 K, with the film strained to the substrate. Indices are on the axes of each space group's standard setting. Each crystal was relaxed beforehand in r²SCAN+rVV10 in VASP. The learned potential PET-MAD ranked its faces and endings, and with D3 chose the arrangement, and but for magnetic metals and some other magnets set the film's thinning and inner displacements and each slab's far face, which DFT holds as they are. r²SCAN+rVV10 in our DFT code (PAW, 480 eV, dipole correction) relaxed up to 6 Å on each side of the interface, and the same atoms of each slab alone, for up to three pairs of endings. The values are those of the pair with the highest work of separation less the cost of its two cuts, which is the potential's less what the bare slabs gain in DFT.", "check_against_measurements": {"summary": "The works were compared with published values for 30 pairs. The 6 pairs of solid elements, whose values rest on estimated surface energies, were 0.27 J/m² off (root mean square), but the 24 of a metal on a carbide, nitride or boride, mostly measured as liquid drops and then raised by 28% (the median by which the solid metals' calculated surface energies exceed their liquids' measured surface tensions), were 1.3 J/m² too high on average, and their differences hardly beat predicting none (1.15 against 1.26 J/m²). The work functions of 41 faces, nearly all of elements, were 0.31 eV off, and 0.11 eV too low on average. Works between other compounds, and the distance, are unchecked. About a fifth of the library was added after this comparison: most of its magnets, ordered alloys and semimetals, every crystal of over 24 atoms, and those with Pr, Nd or a noble gas.", "properties": {"work of separation": {"bar": "missed, with an error in a change of 1.18 J/m², against a bar of 0.45 and 1.44 for predicting no change", "least_change_taken_as_resolved": "1.45 J/m²"}, "contact potential": {"bar": "missed, with an error in a change of 0.41 eV, against a bar of 0.30 and 0.82 for predicting no change", "least_change_taken_as_resolved": "0.45 eV"}}}, "warnings": ["Nothing tests how far the two crystals would react in time, or whether this interface could be grown. Other faces, endings or oxygen contents can give very different values."], "substrate": {"formula": "TaC", "space_group": "Fm-3m", "lattice_lengths_A": [4.455, 4.455, 4.455], "face": "(100)", "cells_in_the_ending": 1, "outer_planes_before_relaxing": "TaC, TaC at 2.2 Å", "on_the_relaxed_bare_face": "each element's outermost atom lies at a depth of 0.0 Å for C and 0.2 Å for Ta", "bare_work_function_eV": 3.53}, "film": {"formula": "Ir2P", "space_group": "Fm-3m", "lattice_lengths_A": [5.531, 5.531, 5.531], "face": "(100)", "cells_in_the_ending": 1, "outer_planes_before_relaxing": "Ir₂, P at 1.4 Å, Ir₂ at 2.8 Å", "on_the_relaxed_bare_face": "each element's outermost atom lies at a depth of 0.0 Å for Ir and 1.2 Å for P", "note": "The lattice lengths are the unstrained crystal's, and the bare levels the strained film's.", "bare_work_function_eV": 5.09}, "fit": "5 cells of Ir₂P(100) on 8 of TaC(100), with [031] along [001], in 79.4 Å² and 171 atoms; the film is strained by +1.9% and +1.9% in the plane and −0.4% along its normal", "values": {"work_of_separation_J_per_m2": 4.16, "shortest_distance_across_A": 2.18, "contact_potential_eV": 1.56}, "standard_errors": {}, "definitions": {"work_of_separation_J_per_m2": "The energy to part the interface into two relaxed slabs, with the film still strained.", "shortest_distance_across_A": "The shortest distance between an atom of the substrate and one of the film.", "contact_potential_eV": "The film's work function less the substrate's, on the bare faces that join."}, "search": ["the learned potential PET-MAD, with D3's dispersion, relaxed 32 placings of 2 pairs of endings, and has a work of separation of 4.25 J/m² for this one", "TaC ends, before relaxing and in one cell of its face, in TaC, TaC at 2.2 Å", "Ir₂P ends, before relaxing and in one cell of its face, in Ir₂, P at 1.4 Å, Ir₂ at 2.8 Å"], "other_endings": [], "bonding": "shortest distance across 2.18 Å (Ir–C, the film's atom first); contacts within 1.17 times their covalent radii and 0.7 Å of both atoms' shortest: Ir–C 10.1 per nm² at 2.18–2.26 Å, Ir–Ta 22.7 per nm² at 2.53–2.86 Å", "structure": {"cell_A": [[6.301, 6.301, 0.0], [-6.301, 6.301, 0.0], [0.0, 0.0, 40.32]], "symbols": "Ta C Ta C Ta C Ta C Ta C Ta C Ta C Ta C Ta C Ta C Ta C Ta C Ta C Ta C Ta C Ta C Ta C Ta C Ta C Ta C Ta C Ta C Ta C Ta C Ta C Ta C Ta C Ta C Ta C Ta C Ta C Ta C Ta C Ta C Ta C Ta C Ta C Ta C Ta C Ta C Ta C Ta C Ta C Ta C Ta C Ta C Ta C Ta C P Ir Ir P Ir Ir P Ir Ir P Ir Ir P Ir Ir P Ir Ir P Ir Ir P Ir Ir P Ir Ir P Ir Ir P Ir Ir P Ir Ir P Ir Ir P Ir Ir P Ir Ir P Ir Ir P Ir Ir P Ir Ir P Ir Ir P Ir Ir P Ir Ir P Ir Ir P Ir Ir P Ir Ir P Ir Ir", "substrate_atoms": 96, "positions_from_the_learned_potential_A": [[-1.57, 4.73, 7.62], [-3.15, 6.3, 7.4], [-3.15, 3.15, 9.76], [-1.57, 4.73, 9.68], [-1.58, 4.73, 11.93], [-0.0, 3.15, 11.93], [-3.14, 3.15, 14.14], [-1.58, 4.72, 14.15], [-1.55, 4.69, 16.35], [3.15, 9.45, 16.35], [3.13, 9.46, 18.48], [-1.61, 4.7, 18.63], [-1.57, 7.88, 7.62], [-3.15, 9.45, 7.4], [-3.15, 6.3, 9.76], [-1.57, 7.88, 9.68], [-1.58, 7.88, 11.93], [-0.0, 6.3, 11.93], [-3.15, 6.3, 14.14], [-1.57, 7.87, 14.15], [-1.56, 7.88, 16.35], [-3.15, 6.3, 16.38], [-3.14, 6.3, 18.51], [-1.55, 7.84, 18.63], [-4.72, 7.88, 7.62], [0.0, 3.15, 7.4], [-6.3, 6.3, 9.76], [-4.72, 7.88, 9.68], [1.58, 1.58, 11.93], [-3.15, 6.3, 11.93], [-6.3, 6.3, 14.14], [1.57, 1.57, 14.15], [1.55, 1.6, 16.36], [-0.0, 12.6, 16.35], [-0.01, 12.58, 18.48], [-4.69, 7.89, 18.63], [1.58, 4.73, 7.62], [0.0, 6.3, 7.4], [0.0, 3.15, 9.76], [1.58, 4.73, 9.68], [1.58, 4.73, 11.93], [3.15, 3.15, 11.93], [-0.0, 3.15, 14.16], [1.57, 4.72, 14.15], [1.54, 4.7, 16.36], [0.0, 3.15, 16.46], [-0.0, 3.14, 18.75], [1.55, 4.75, 18.63], [1.58, 7.88, 7.62], [0.0, 9.45, 7.4], [0.0, 6.3, 9.76], [1.58, 7.88, 9.68], [1.58, 7.88, 11.93], [3.15, 6.3, 11.93], [0.0, 6.29, 14.14], [1.57, 7.88, 14.15], [1.57, 7.88, 16.35], [-0.0, 6.3, 16.35], [0.02, 6.31, 18.48], [1.6, 7.89, 18.63], [-4.72, 4.73, 7.62], [-6.3, 6.3, 7.4], [0.0, 9.45, 9.76], [-4.72, 4.73, 9.68], [1.58, 11.03, 11.93], [3.15, 9.45, 11.93], [-0.0, 9.45, 14.16], [1.57, 11.02, 14.15], [1.56, 11.02, 16.35], [0.0, 9.45, 16.42], [-0.0, 9.45, 18.62], [-4.75, 4.75, 18.64], [-1.57, 11.03, 7.62], [3.15, 6.3, 7.4], [-3.15, 9.45, 9.76], [-1.57, 11.03, 9.68], [4.73, 4.73, 11.93], [-0.0, 9.45, 11.93], [-3.15, 9.45, 14.14], [-1.58, 11.02, 14.15], [-1.57, 11.01, 16.35], [-3.15, 9.45, 16.35], [-3.14, 9.44, 18.49], [4.7, 4.7, 18.64], [-1.57, 1.58, 7.62], [-3.15, 3.15, 7.4], [3.15, 6.3, 9.76], [-1.57, 1.58, 9.68], [4.73, 7.88, 11.93], [6.3, 6.3, 11.93], [3.15, 6.3, 14.14], [4.73, 7.87, 14.15], [-1.54, 1.6, 16.36], [3.15, 6.3, 16.39], [3.16, 6.3, 18.51], [4.75, 7.84, 18.63], [-0.01, 9.44, 32.92], [-0.64, 7.55, 31.72], [1.88, 8.81, 31.72], [-3.79, 4.4, 30.33], [1.88, 8.81, 28.97], [0.62, 11.33, 28.97], [-0.01, 9.44, 27.61], [0.62, 11.33, 26.23], [1.88, 8.81, 26.23], [-3.8, 4.39, 24.86], [1.88, 8.82, 23.45], [-0.63, 7.56, 23.45], [-0.01, 9.44, 22.06], [0.81, 11.25, 20.66], [1.81, 8.63, 20.66], [3.77, 8.18, 32.92], [3.14, 6.29, 31.72], [-0.64, 1.25, 31.72], [-0.01, 3.14, 30.33], [-0.64, 1.25, 28.97], [-1.9, 3.77, 28.97], [3.77, 8.18, 27.61], [-1.9, 3.77, 26.23], [-0.64, 1.25, 26.23], [-0.01, 3.14, 24.86], [-0.67, 1.26, 23.46], [3.14, 6.29, 23.61], [3.75, 8.25, 22.13], [-1.84, 3.84, 20.69], [-0.71, 1.31, 20.69], [-1.27, 5.66, 32.92], [-1.9, 3.77, 31.72], [0.62, 5.03, 31.72], [1.25, 6.92, 30.33], [0.62, 5.03, 28.97], [-0.64, 7.55, 28.97], [-1.27, 5.66, 27.61], [-0.64, 7.55, 26.23], [0.62, 5.03, 26.23], [1.24, 6.93, 24.86], [0.64, 5.02, 23.47], [-1.89, 3.8, 23.46], [-1.2, 5.68, 22.13], [-0.82, 7.63, 20.66], [0.7, 4.97, 20.69], [2.51, 4.4, 32.92], [1.88, 2.51, 31.72], [-1.9, 10.07, 31.72], [5.03, 5.66, 30.33], [-1.9, 10.07, 28.97], [3.14, 6.29, 28.97], [2.51, 4.4, 27.61], [3.14, 6.29, 26.23], [-1.9, 10.07, 26.23], [5.04, 5.66, 24.86], [-1.9, 10.06, 23.45], [1.87, 2.49, 23.47], [2.52, 4.32, 22.14], [3.15, 6.28, 21.01], [-1.82, 10.25, 20.66], [-5.05, 6.92, 32.92], [0.62, 11.33, 31.72], [-3.16, 6.29, 31.72], [-2.53, 8.18, 30.33], [-3.16, 6.29, 28.97], [1.88, 2.51, 28.97], [-5.05, 6.92, 27.61], [1.88, 2.51, 26.23], [-3.16, 6.29, 26.23], [-2.53, 8.19, 24.86], [-3.16, 6.29, 23.6], [0.61, 11.33, 23.45], [-5.12, 6.91, 22.13], [1.83, 2.43, 20.69], [-3.16, 6.29, 21.01]], "relaxed_positions_A": [[-1.57, 4.73, 7.62], [-3.15, 6.3, 7.4], [-3.15, 3.15, 9.76], [-1.57, 4.73, 9.68], [-1.58, 4.73, 11.93], [0.0, 3.15, 11.93], [-3.14, 3.15, 14.2], [-1.58, 4.73, 14.17], [-1.54, 4.7, 16.38], [3.15, 9.45, 16.4], [3.13, 9.45, 18.54], [-1.61, 4.71, 18.68], [-1.57, 7.88, 7.62], [-3.15, 9.45, 7.4], [-3.15, 6.3, 9.76], [-1.57, 7.88, 9.68], [-1.58, 7.88, 11.93], [0.0, 6.3, 11.93], [-3.15, 6.3, 14.21], [-1.58, 7.87, 14.16], [-1.57, 7.9, 16.39], [-3.15, 6.3, 16.43], [-3.15, 6.3, 18.59], [-1.57, 7.86, 18.66], [-4.72, 7.88, 7.62], [0.0, 3.15, 7.4], [-6.3, 6.3, 9.76], [-4.72, 7.88, 9.68], [1.58, 1.58, 11.93], [-3.15, 6.3, 11.93], [-6.3, 6.31, 14.2], [1.58, 1.57, 14.17], [1.53, 1.6, 16.39], [-0.0, 12.6, 16.4], [0.0, 12.59, 18.54], [-4.7, 7.89, 18.68], [1.58, 4.73, 7.62], [0.0, 6.3, 7.4], [0.0, 3.15, 9.76], [1.58, 4.73, 9.68], [1.58, 4.73, 11.93], [3.15, 3.15, 11.93], [-0.0, 3.15, 14.18], [1.58, 4.73, 14.17], [1.55, 4.69, 16.38], [-0.0, 3.15, 16.48], [-0.0, 3.15, 18.81], [1.56, 4.75, 18.68], [1.58, 7.88, 7.62], [0.0, 9.45, 7.4], [0.0, 6.3, 9.76], [1.58, 7.88, 9.68], [1.58, 7.88, 11.93], [3.15, 6.3, 11.93], [-0.0, 6.3, 14.2], [1.58, 7.87, 14.16], [1.55, 7.88, 16.39], [0.0, 6.3, 16.4], [-0.0, 6.31, 18.54], [1.59, 7.88, 18.66], [-4.72, 4.73, 7.62], [-6.3, 6.3, 7.4], [0.0, 9.45, 9.76], [-4.72, 4.73, 9.68], [1.58, 11.03, 11.93], [3.15, 9.45, 11.93], [-0.0, 9.45, 14.19], [1.58, 11.03, 14.16], [1.57, 11.0, 16.39], [0.0, 9.45, 16.44], [-0.0, 9.45, 18.65], [-4.73, 4.74, 18.66], [-1.57, 11.03, 7.62], [3.15, 6.3, 7.4], [-3.15, 9.45, 9.76], [-1.57, 11.03, 9.68], [4.73, 4.73, 11.93], [0.0, 9.45, 11.93], [-3.15, 9.45, 14.2], [-1.58, 11.03, 14.16], [-1.55, 11.02, 16.39], [-3.15, 9.45, 16.4], [-3.14, 9.45, 18.54], [4.71, 4.72, 18.66], [-1.57, 1.58, 7.62], [-3.15, 3.15, 7.4], [3.15, 6.3, 9.76], [-1.57, 1.58, 9.68], [4.73, 7.88, 11.93], [6.3, 6.3, 11.93], [3.15, 6.3, 14.21], [4.72, 7.87, 14.17], [-1.55, 1.61, 16.39], [3.15, 6.3, 16.43], [3.15, 6.3, 18.59], [4.74, 7.85, 18.68], [-0.0, 9.45, 32.99], [-0.63, 7.56, 31.79], [1.89, 8.82, 31.79], [-3.78, 4.41, 30.4], [1.89, 8.82, 29.04], [0.63, 11.34, 29.04], [-0.0, 9.45, 27.68], [0.63, 11.34, 26.3], [1.89, 8.82, 26.3], [-3.79, 4.39, 24.94], [1.9, 8.83, 23.51], [-0.62, 7.55, 23.51], [-0.0, 9.45, 22.15], [0.86, 11.23, 20.71], [1.78, 8.59, 20.71], [3.78, 8.19, 32.99], [3.15, 6.3, 31.79], [-0.63, 1.26, 31.79], [-0.0, 3.15, 30.4], [-0.63, 1.26, 29.04], [-1.89, 3.78, 29.04], [3.78, 8.19, 27.68], [-1.89, 3.78, 26.3], [-0.63, 1.26, 26.3], [-0.0, 3.15, 24.93], [-0.68, 1.28, 23.53], [3.15, 6.3, 23.69], [3.77, 8.3, 22.19], [-1.86, 3.85, 20.76], [-0.7, 1.29, 20.76], [-1.26, 5.67, 32.99], [-1.89, 3.78, 31.79], [0.63, 5.04, 31.79], [1.26, 6.93, 30.4], [0.63, 5.04, 29.04], [-0.63, 7.56, 29.04], [-1.26, 5.67, 27.68], [-0.63, 7.56, 26.3], [0.63, 5.04, 26.3], [1.24, 6.94, 24.94], [0.67, 5.02, 23.53], [-1.88, 3.82, 23.53], [-1.15, 5.68, 22.19], [-0.86, 7.67, 20.71], [0.7, 5.01, 20.76], [2.52, 4.41, 32.99], [1.89, 2.52, 31.79], [-1.89, 10.08, 31.79], [5.04, 5.67, 30.4], [-1.89, 10.08, 29.04], [3.15, 6.3, 29.04], [2.52, 4.41, 27.68], [3.15, 6.3, 26.3], [-1.89, 10.08, 26.3], [5.06, 5.66, 24.94], [-1.9, 10.07, 23.51], [1.87, 2.47, 23.53], [2.53, 4.29, 22.19], [3.15, 6.3, 21.12], [-1.78, 10.31, 20.71], [-5.04, 6.93, 32.99], [0.63, 11.34, 31.79], [-3.15, 6.3, 31.79], [-2.52, 8.19, 30.4], [-3.15, 6.3, 29.04], [1.89, 2.52, 29.04], [-5.04, 6.93, 27.68], [1.89, 2.52, 26.3], [-3.15, 6.3, 26.3], [-2.51, 8.21, 24.94], [-3.15, 6.3, 23.69], [0.62, 11.35, 23.51], [-5.16, 6.92, 22.19], [1.86, 2.44, 20.76], [-3.15, 6.29, 21.12]], "largest_force_eV_per_A": 0.073}, "run_times": ["structure search with the learned potential PET-MAD and D3 (171 atoms): 200 s on 16 vCPUs (AMD EPYC).", "r²SCAN+rVV10 relaxation of a slab in our DFT code, 3 runs (75 to 171 atoms): 47 to 463 s each on 16 vCPUs (Intel Xeon).", "r²SCAN+rVV10 single point of a slab in our DFT code (171 atoms): 228 s on 60 vCPUs (Intel Xeon).", "r²SCAN+rVV10 single point of a slab in our DFT code, 2 runs (75 to 96 atoms): 77 to 124 s each on 16 vCPUs (Intel Xeon)."]}